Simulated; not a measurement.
{"formula": "Hf9W4Se", "space_group": "P6_3/mmc", "property": "electric field gradients and quadrupole couplings", "method": {"name": "r²SCAN", "program": "dft", "known_error": "In our tests on 74 crystals, 83 quadrupole couplings of various elements lay typically 10% from the measured ones, and within 25% four times in five, though small ones can be far off."}, "notes": ["The gradients are for atoms at rest. Vzz is the tensor's principal value of largest size. A coupling is the size of eQVzz/h, for the isotope's tabulated quadrupole moment Q (Stone, IAEA, INDC(NDS)-0833, 2021). A site's number counts its element's sites in the structure's order.", "Spin–orbit coupling is left out, which can move the gradients at and beside Hf and W. In our tests it moved some heavy elements' by next to nothing, and Bi's in Bi₂Se₃ by over half.", "We haven't compared a gradient at W1 and W2 with measurement, so the known error doesn't cover it."], "caution": "Some of these results are doubtful; see the notes after them.", "structure": {"cell": {"a": 8.726, "c": 8.628}, "sites": [["Hf", "6h", 0.5441, 0.0882, 0.25], ["Hf", "12k", 0.1932, 0.3864, 0.0481], ["W", "2a", 0, 0, 0], ["W", "6h", 0.8901, 0.7802, 0.25], ["Se", "2c", "1/3", "2/3", 0.25]], "relaxed_in": "r²SCAN", "starting_structure": "a calculated one from the Materials Project"}, "values": {"sites": {"Hf1": {"Vzz_1e21_V_per_m2": -43.5, "asymmetry": 0.24, "Vzz_axis": "at right angles to c (towards a neighbouring W)", "isotope": "177Hf", "quadrupole_coupling_size_MHz": 3541, "highest_NQR_line_MHz": 754}, "Hf2": {"Vzz_1e21_V_per_m2": -10.4, "asymmetry": 0.14, "Vzz_axis": "along c", "isotope": "177Hf", "quadrupole_coupling_size_MHz": 849, "highest_NQR_line_MHz": 181}, "W1": {"Vzz_1e21_V_per_m2": 5.26, "asymmetry": 0.0}, "W2": {"Vzz_1e21_V_per_m2": -9.77, "asymmetry": 0.75}, "Se": {"Vzz_1e21_V_per_m2": -6.51, "asymmetry": 0.0}}}, "ground_state": {"method": "r²SCAN", "program": "dft", "energy_above_hull_meV_per_atom": 6, "magnetic_order": "none"}, "notes_on_the_results": {"notes": ["At W1, W2 and Se, a coarser mesh of k-points may change the gradient by up to a quarter, or by 0.04 × 10²¹ V/m² where it is small."]}, "run_times": {"this_property": ["r²SCAN single point with electric field gradients, 2 runs (28 atoms): 26 s (5×5×5 k-mesh) and 31 s (6×6×6 k-mesh) on 16 vCPUs (AMD EPYC)."]}}